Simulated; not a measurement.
{"formula": "V0.75Mo2.25B2", "space_group": "P4/mbm", "property": "random alloy", "of": {"alloy": "(V1-xMox)3B2", "x": 0.75}, "method": {"name": "r²SCAN on a special quasirandom cell of 60 atoms, at 0 K and without the entropy of mixing", "program": "The DFT code, and icet 4.0 for the arrangement", "known_error": "We have no test on such alloys, and in our tests on eight alloys of two metals, the mixing energy missed the measured or fitted one by 17 meV per atom on average, and by 48 in Cu–Au."}, "notes": ["Neither end member was found to have moments, and the cell was calculated without spin.", "V is spread evenly over 2 kinds of site, though real atoms may prefer one.", "The formation energy is relative to bcc Mo, bcc V and α-rhombohedral B.", "Our list of phases has no other structure of this formula, so none was compared."], "values": {"mixing_energy_meV_per_atom": -20.2, "interaction_parameter_eV_per_shared_site": -0.179, "formation_energy_eV_per_atom": -0.518, "density_g_per_cm3": 8.33, "volume_Å3_per_atom": 10.99, "volume_above_vegards_law_percent": 0.4}, "structure": {"cell": {"a": 5.93, "c": 3.125}, "sites": [[{"V": 0.25, "Mo": 0.75}, "2a", 0, 0, 0], [{"V": 0.25, "Mo": 0.75}, "4h", 0.1754, 0.6754, 0.5], ["B", "4g", 0.3881, 0.8881, 0]], "relaxed_in": "r²SCAN", "starting_structure": "one between the relaxed V3B2 and Mo3B2, both begun in the structure of V3B2, which is a measured one from the Crystallography Open Database"}, "ground_state": {"method": "r²SCAN", "program": "dft", "energy_above_hull_meV_per_atom": 51}, "notes_on_the_results": {"notes": ["Among measured and predicted phases the hull is of VMo2B2 (P4/mbm), MoB (I4_1/amd) and Mo, and lies 71 meV per atom below the end members in this structure, from which the mixing energy is taken.", "The mixing energy takes the end members on the cell's own k-points, and would be −20.3 meV per atom with them on their usual meshes. In our tests on small cells of metals, the k-points left errors of up to 4 meV per atom in the mixing energy.", "The structure is the supercell's average, in V3B2's symmetry, and the atoms lie up to 0.06 Å from its sites. A learned potential took the relaxation's first steps, and DFT finished it."]}, "run_times": {"this_property": ["r²SCAN single point, 15 runs: from 5 s (10 atoms, 80 k-points, spin-polarised) to 17 s (10 atoms, 288 k-points, spin-polarised, light settings) on 4 vCPUs (AMD EPYC), summing to 2.5 min.", "r²SCAN single point, 3 runs: from 19 s (10 atoms, 1,008 k-points) to 3.2 min (60 atoms, 168 k-points) on 16 vCPUs (AMD EPYC), summing to 3.9 min.", "r²SCAN relaxation, 2 runs (10 atoms): 7 s (350 k-points, 5 steps) and 8 s (400 k-points, 6 steps) on 4 vCPUs (AMD EPYC).", "r²SCAN relaxation (60 atoms, 80 k-points, 5 steps): 3.1 min on 16 vCPUs (AMD EPYC).", "r²SCAN single point with band energies, 2 runs (10 atoms): 6 s (448 k-points, bands at 213 k-points) and 8 s (400 k-points, bands at 198 k-points) on 16 vCPUs (AMD EPYC).", "The learned potential PET-MAD, first guess at the structure, which DFT may not use (10 atoms): 14 s on 4 vCPUs (AMD EPYC).", "The learned potential PET-MAD, relaxations of the shaken end members, with the choice of their supercell (60 atoms): 29 s on 4 vCPUs (AMD EPYC).", "icet and the learned potential PET-MAD, search for a special quasirandom structure, and its relaxation to start DFT from (60 atoms): 50 s on 4 vCPUs (AMD EPYC).", "Together these used 2.2 vCPU-hours.", "Its runs, timed or not, include those on its pure end members."]}}